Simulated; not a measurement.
{"formula": "Nb6WRh", "space_group": "I4/mmm", "property": "relaxed structure and formation energy", "method": {"name": "r²SCAN", "program": "dft", "known_error": "On alloys and other crystals with few anions or none in our tests, it missed measured formation enthalpies by 0.05 eV per atom and volumes by 1.5% on average. Its competing phases and elements may have used any of our builds. Put on one zero, their energies agreed within 0.13 meV per atom in nine of ten, but about one magnetic run in fifty ended in another state."}, "notes": ["A learned potential took the relaxation's first steps, and DFT finished it. No distortion of lower symmetry was looked for, except any that an order of spins or orbitals brings, so the crystal may be unstable against one.", "The values with spin–orbit coupling rest on a further run, with no atom moved. All the others leave it out.", "The hull is built from a list of measured and predicted phases of these elements, in the same method. Most of those were relaxed by a learned potential and then loosely by DFT, which in a few left the potential's cell as it was.", "In our tests the cohesive energies of 22 transition metals missed by 0.4 eV per atom on average, and a compound carries its elements' errors in proportion.", "The states at the Fermi level are averaged over about 0.1 eV.", "A label such as Nb1 counts that element's sites, in the structure's order.", "The formation energy is relative to bcc Nb, bcc W and fcc Rh.", "Our list of phases has no other structure of this formula, so none was compared."], "structure": {"cell": {"a": 4.587, "c": 13.051}, "sites": [["Nb", "4e", 0, 0, 0.2472], ["Nb", "8g", 0, 0.5, 0.1229], ["W", "2a", 0, 0, 0], ["Rh", "2b", 0, 0, 0.5]], "relaxed_in": "r²SCAN", "before_relaxation": {"source": "a calculated one from the Alexandria database", "space_group": "I4/mmm", "cell": {"a": 4.616, "c": 13.125}, "sites": [["Nb", "4e", 0, 0, 0.2475], ["Nb", "8g", 0, 0.5, 0.1229], ["W", "2a", 0, 0, 0], ["Rh", "2b", 0, 0, 0.5]]}}, "values": {"formation_energy_eV_per_atom": -0.135, "energy_above_hull_meV_per_atom": 45, "cohesive_energy_eV_per_atom": 6.63, "band_gap_eV": 0.0, "states_at_fermi_level_per_eV_per_atom": 0.65, "unenhanced_sommerfeld_coefficient_mJ_per_K2_per_mol_of_atoms": 1.52, "density_g_per_cm3": 10.21, "volume_Å3_per_atom": 17.16, "magnetic_order": "none", "formation_energy_with_spin_orbit_eV_per_atom": -0.13, "band_gap_with_spin_orbit_eV": 0.0, "states_at_fermi_level_with_spin_orbit_per_eV_per_atom": 0.64, "dimensions_of_bonding": 3, "is_polar": false, "nearest_neighbours_Å": {"Nb–Rh": 2.8, "Nb–W": 2.8, "Nb–Nb": 2.81}, "neighbours": {"Nb1": "12 Nb (4 at 2.81, 4 at 2.85 and 4 at 3.24 Å), 1 W at 3.23 Å and 1 Rh at 3.30 Å", "Nb2": "2 W at 2.80 Å, 2 Rh at 2.80 Å and 10 Nb (4 at 2.81 to 2.85 and 6 at 3.21 to 3.32 Å)", "W": "10 Nb (8 at 2.80 and 2 at 3.23 Å) and 4 Rh at 3.24 Å", "Rh": "10 Nb (8 at 2.80 and 2 at 3.30 Å) and 4 W at 3.24 Å"}, "lowest_mixture_of_other_formulas": [{"formula": "Nb8Rh", "space_group": "I4/mmm", "share_of_atoms": 0.45, "formation_energy_eV_per_atom": -0.157, "structure_is_from": "OQMD"}, {"formula": "Nb3Rh", "space_group": "Pm-3n", "share_of_atoms": 0.3, "formation_energy_eV_per_atom": -0.315, "structure_is_from": "the Materials Project"}, {"formula": "NbW", "space_group": "Fd-3m", "share_of_atoms": 0.25, "formation_energy_eV_per_atom": -0.058, "structure_is_from": "OQMD"}], "energy_above_that_mixture_meV_per_atom": 45}, "notes_on_the_results": {"notes": ["No lower state came from starting with parallel spins."]}, "run_times": {"relaxation_and_ground_state": ["The learned potential PET-MAD, first guess at the structure, which DFT may not use (8 atoms): 12 s on 4 vCPUs (AMD EPYC).", "r²SCAN single point, 5 runs (8 atoms): from 9 s (243 k-points, light settings) to 21 s (243 k-points, spin-polarised, light settings) on 4 vCPUs (Intel Xeon), summing to 75 s.", "r²SCAN relaxation (8 atoms, 256 k-points, 6 steps): 25 s on 4 vCPUs (Intel Xeon).", "r²SCAN single point with band energies (8 atoms, 400 k-points, bands at 153 k-points): 28 s on 4 vCPUs (Intel Xeon).", "r²SCAN single point with density of states (8 atoms, 147 k-points, 1,176-point k-mesh for the density of states): 17 s on 4 vCPUs (Intel Xeon).", "r²SCAN+SOC single point with density of states (8 atoms, 147 k-points, 1,176-point k-mesh for the density of states): 15 s on 16 vCPUs (AMD EPYC).", "Together these used 14 vCPU-minutes."]}}